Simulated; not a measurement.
{"material": "amorphous Ti₆₃Si₂₄La₁₃ oxide", "nominal_atomic_percent": {"La": 4.43, "O": 65.93, "Si": 8.18, "Ti": 21.47}, "how_its_cells_were_made": "The learned potential PET-MAD-S 1.6 cooled 6 melts of about 98 atoms (starting temperature 3300 to 3900 K) at 73 to 87 K/ps, with its pressure corrected to DFT's, to 45% of their starting temperature, and then to 300 K in a few ps. VASP, in r²SCAN+rVV10 without spin, then relaxed each glass's atoms and volume at 0 K. Springs kept the hot anions from pairing. So fast a quench leaves more disorder than a real glass has, and the composition may really crystallise or unmix.", "cell": "Number 4 of 6. One cell's values scatter about the glass's.", "atoms_in_the_cell": {"La": 6, "O": 67, "Si": 8, "Ti": 21}, "structure": {"method": "A learned potential's quench, last relaxed in r²SCAN+rVV10 by our DFT code.", "cubic_cell_side_angstrom": 10.85, "positions_angstrom": {"La": [[10.15, 10.27, 0.75], [10.49, 8.66, 7.85], [1.32, 1.35, 8.31], [7.31, 6.68, 3.06], [2.89, 7.89, 6.76], [0.21, 5.14, 8.88]], "O": [[2.11, 3.82, 8.61], [5.47, 9.89, 10.69], [2.24, 5.05, 2.38], [4.88, 7.27, 0.41], [0.57, 1.61, 5.95], [0.68, 4.44, 5.78], [0.4, 1.33, 10.56], [5.02, 9.81, 6.02], [2.95, 0.9, 10.41], [4.38, 7.02, 4.92], [6.84, 8.53, 4.75], [10.79, 3.58, 2.47], [1.25, 7.01, 7.99], [9.18, 3.59, 10.76], [8.3, 8.02, 7.18], [6.11, 1.49, 7.36], [8.32, 4.29, 2.46], [7.76, 1.77, 9.17], [3.7, 8.12, 9.09], [8.45, 2.29, 6.51], [1.03, 9.73, 3.93], [8.56, 6.43, 0.93], [6.89, 9.98, 8.41], [6.43, 1.71, 1.45], [4.7, 1.97, 3.46], [9.54, 5.74, 6.8], [2.72, 7.54, 2.74], [3.56, 4.74, 4.73], [9.86, 9.45, 5.36], [9.82, 8.24, 10.17], [6.02, 7.08, 7.02], [6.6, 3.47, 10.42], [1.34, 9.97, 6.66], [3.6, 10.68, 8.21], [5.71, 8.69, 2.35], [4.56, 3.13, 8.53], [7.26, 8.22, 10.38], [6.54, 0.1, 3.61], [0.24, 5.53, 0.46], [3.45, 1.66, 6.11], [2.11, 2.78, 1.16], [3.66, 9.9, 3.66], [7.98, 10.76, 10.78], [5.46, 3.56, 5.56], [9.0, 1.67, 1.7], [10.49, 3.08, 7.97], [3.4, 9.36, 0.92], [9.13, 7.03, 4.46], [9.06, 9.22, 2.92], [3.89, 5.39, 7.23], [7.08, 4.36, 7.57], [9.77, 0.15, 7.93], [9.21, 3.9, 4.83], [1.54, 0.19, 1.73], [2.12, 2.78, 3.79], [0.57, 8.44, 1.86], [7.26, 2.49, 3.92], [2.27, 6.95, 0.08], [8.49, 6.19, 9.14], [5.26, 5.62, 2.76], [7.05, 5.46, 5.36], [0.05, 6.32, 3.1], [7.67, 10.51, 6.08], [9.52, 0.91, 4.19], [0.7, 7.34, 5.32], [1.36, 9.79, 9.53], [3.98, 5.4, 9.74]], "Si": [[1.78, 1.33, 0.58], [3.69, 6.91, 10.2], [1.59, 3.55, 2.48], [6.96, 9.78, 10.02], [4.94, 8.79, 0.94], [8.56, 7.26, 10.38], [6.2, 1.63, 3.01], [3.59, 4.4, 8.53]], "Ti": [[10.35, 3.06, 6.21], [8.46, 10.32, 4.37], [6.74, 8.78, 6.69], [3.71, 2.84, 4.71], [0.39, 10.7, 5.33], [10.48, 8.16, 3.72], [9.12, 2.74, 3.14], [7.34, 3.56, 5.59], [7.79, 2.15, 0.19], [6.39, 3.05, 8.7], [7.86, 6.16, 7.34], [5.4, 9.54, 4.07], [8.13, 0.75, 7.57], [1.26, 6.66, 1.59], [5.1, 5.5, 5.83], [2.29, 9.43, 2.55], [3.7, 6.02, 3.36], [10.56, 5.84, 5.09], [9.57, 4.73, 1.15], [4.64, 0.57, 6.95], [3.06, 9.92, 9.84]]}}, "density": {"method": "The volume that VASP's r²SCAN+rVV10 gave after the learned potential's quench.", "known_error": "It was 4% from the measured density (root mean square) in 45 oxide glasses and dense films.", "g_per_cm3": 4.08}, "thermal_conductivity": {"method": "Calculated by the harmonic theory of Allen and Feldman, in r²SCAN+rVV10 without spin, by our plane-wave PAW DFT code. That relaxed the cell's atoms again at its volume, to 0.003 eV/Å, and found its force constants by perturbation theory, at 500 eV and Γ. They were interpolated to 4×4×4 wavevectors, with the long-ranged forces of the Born charges. A mode's diffusivity sums its couplings to the others by the heat flux, and we gave that sum's delta function a Gaussian's standard deviation of 1.2 meV, which is four spacings of the lower half of the modes. The modes have Bose–Einstein statistics, and the structure is frozen at every temperature. Anharmonicity, the long free paths of sound waves, any electrons' heat and a film's interfaces are left out.", "known_error": "It usually reads low, and it failed its check on films. For about 55 bulk oxide glasses at room temperature, it gave a median 0.8 of the measured value, and 0.65 to 1.1 for eight in ten. About a quarter of those were measured as diffusivities, which we multiplied by our own heat capacities. For 19 oxide and nitride films the median was 0.8 too, but that range was 0.5 to 1.6, and it predicted the changes between one laboratory's films no better than assuming none. In–Zn and In–Ga–Zn oxides read 0.45 to 0.75, and no oxide of Hf or Zr could be checked. Other temperatures are nearly unchecked, and the cold values can be much lower still, as Si₃N₄'s was at 100 K.", "at_300_k_w_per_m_k": 0.93, "along_x_y_and_z_at_300_k_w_per_m_k": [0.832, 1.01, 0.949], "by_temperature_w_per_m_k": {"100 K": 0.426, "150 K": 0.617, "200 K": 0.757, "250 K": 0.858, "300 K": 0.93, "400 K": 1.02, "500 K": 1.08, "600 K": 1.11}}, "dielectric_response": {"method": "Perturbation theory in r²SCAN+rVV10 by our DFT code, on a shifted 2×2×2 mesh, with the ions' part from the harmonic modes at Γ. One soft mode can dominate that part in a cell.", "known_error": "These weren't themselves checked against measurements. In 356 oxide cells both constants were a median 2% above those of a method in VASP, whose static constant erred by about 25% against measured oxides. That one was 1.6 to 1.8 times too high for five of nine films with much La or Zr, and only 0.4 to 0.6 of the four highest measured constants, those of Nb₂O₅, SrTa₂O₆, LaLuO₃ and a bismuth borate.", "electronic_dielectric_constant": 4.32, "static_dielectric_constant": 19.6, "mean_born_charges_e": {"La": 4.33, "O": -2.33, "Si": 3.75, "Ti": 4.78}}, "run_times": ["r²SCAN+rVV10 relaxation, perturbation theory with a field and Allen–Feldman sums in our DFT code (102 atoms): 582 s on 16 vCPUs (AMD EPYC)."]}